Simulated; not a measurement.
{"formula": "LaYbSn", "space_group": "I4/mmm", "property": "Mössbauer parameters", "of": {"nucleus": "119Sn"}, "method": {"name": "r²SCAN", "program": "dft", "known_error": "In our tests its isomer shifts missed 27 measured ones by 0.12 mm/s on average, and its splittings were typically a quarter off, and too large for tin(II)."}, "notes": ["The parameters are for atoms at rest. Velocities are for the γ ray of 23.87 keV. The splitting has the sign of eQVzz, for the excited level's tabulated quadrupole moment Q of −132 mb (Stone, IAEA, INDC(NDS)-0833, 2021).", "The isomer shift is against CaSnO₃ or SnO₂, from the density at the nucleus by a straight line that is fitted to the measured shifts of 27 sites. How well it ranks similar crystals hasn't been tested.", "Spin–orbit coupling is left out, which can move the gradients at and beside Yb and Sn. In our tests it moved some heavy elements' by next to nothing, and Bi's in Bi₂Se₃ by over half.", "The remaining notes are on the crystal's structure and ground state.", "r²SCAN binds trivalent Yb too weakly, by about 0.6 eV for each Yb atom beyond its usual error, and divalent YbCl₂ by 0.4, in our tests against measurement. It also puts Yb's filled 4f levels too high, which narrows the gap of a compound of divalent Yb or closes it."], "caution": "The crystal's structure or ground state is in some doubt; see the notes after the results.", "values": {"sites": {"Sn": {"isomer_shift_mm_per_s": 1.79, "quadrupole_splitting_mm_per_s": 0.09, "Vzz_1e21_V_per_m2": -1.12, "asymmetry": 0, "Vzz_axis": "along c (towards a neighbouring La)"}}}, "structure": {"cell": {"a": 4.749, "c": 17.184}, "sites": [["La", "4e", 0, 0, 0.172], ["Yb", "4c", 0, 0.5, 0], ["Sn", "4e", 0, 0, 0.366]], "relaxed_in": "r²SCAN", "starting_structure": "a guess, made by putting other elements into another crystal's structure, and relaxing or resizing it with learned potentials"}, "ground_state": {"method": "r²SCAN", "program": "dft", "energy_above_hull_meV_per_atom": 0, "magnetic_order": "none"}, "notes_on_the_results": {"notes": ["By Löwdin's projections, Sn's valence shell holds 1.28 s and 3.19 p electrons, of which the p orbital along the axis of Vzz holds 1.09 electrons, and the two across it 1.05 each on average. These counts move charge from anions to cations, so they compare only between sites with like neighbours, and to about 0.03 electron. In our tests an imbalance of under 0.2 electron followed the gradient poorly. In a few test crystals an s electron was worth about +3.6 mm/s of shift, and a p electron −0.4.", "The remaining notes are on the crystal's structure and ground state.", "Spin–orbit coupling takes the ground state's density of states at the Fermi level from 0.38 to 1.26 per eV per atom. So large a change may come from a sharp peak, and is then unreliable."]}, "run_times": {"this_property": ["r²SCAN single point with electric field gradients (6 atoms, 2,304 k-points): 36 s on 16 vCPUs (Intel Xeon).", "r²SCAN single point with electric field gradients (6 atoms, 1,125 k-points): 90 s on 4 vCPUs (Intel Xeon).", "r²SCAN single point (6 atoms, 512 k-points): 79 s on 4 vCPUs (Intel Xeon).", "Together these used 21 vCPU-minutes."]}}